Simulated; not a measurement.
{"material": "amorphous SiO₂/largely crystalline HfO₂ with an oxide layer of 75% B and 25% Pm", "family": "dipole layers between amorphous silica and largely crystalline hafnia", "design": {"dopant": "B", "codopant": "Pm", "share": 25}, "added_cations_1e14_per_cm2": {"B": 5.44, "Pm": 1.81}, "method": "Learned potentials made this structure. NEP89 quenched the two films, and PET-MAD relaxed them, and then, with every mass set to 25 u, melted the middle of the stack at 5000 K, held it at 3200 K for 4.5 ps, cooled it to 1400 K in 9 ps and then to 100 K, and relaxed it. r²SCAN in our DFT code at 500 eV (PAW, Γ point, dipole correction) then relaxed it for up to 12 steps, towards 0.12 eV/Å. Atoms tagged 0 stayed where the potentials put them, and those tagged 2 moved as one body. The undoped stacks' and crystalline oxides' values were calculated beforehand in our DFT code, with the same PAW files. A threshold shift is the vacuum step of a blank, which is the same stack with a layer of HfO₂, less this stack's. The learned potential is poor for open 4f shells, so it melted La in place of Pm, and only the DFT relaxation tells the two apart. There Pm is trivalent, with its 4f electrons held in the core, so their levels are left out of the gap.", "check_against_measurements": "This method missed its check: for six elements, differences between mean shifts were 0.32 V off, where 0.25 was allowed and predicting no change gives 0.44. That supports a large change's direction, and not its size. The other quantities are unchecked. No measured shift was compared for B. No measured shift was compared for Pm.", "limits": "There is no silicon channel, gate metal or fixed charge, and the layer was put at the interface by hand. The potentials have no explicit long-range electrostatics. PET-MAD's energies favour large dipoles more than r²SCAN's do, so it probably exaggerates differences between layers. The slab's free faces can set its gap. The melt's height is fixed by an assumed volume for each oxide, which the added thickness mostly repeats.", "note": "This is one small glass. Its step scatters from glass to glass by 0.6 to 1.2 V, depending on the layer, so only the mean of many is a prediction. A state's shares are as our DFT code divides it among the atoms, and another division would give other shares.", "caution": "Some of these results are doubtful; see the notes after them.", "zero_of_the_shifts": "The blank only adds HfO₂ to HfO₂, which should shift nothing, yet its vacuum step lies 0.26 ± 0.05 V from that of the stack with no layer, for an unknown cause. So the zero of these shifts is unsure by about that much, and those from the blank were mostly more negative than the measured ones.", "threshold_shift_of_all_cells_V": {"mean": -0.311, "standard_error": 0.077, "cells": 128, "mean_from_the_stack_with_no_layer": -0.047}, "r2SCAN": {"vacuum_step_hafnia_less_silica_eV": -2.82, "slab_gap_eV": 3.321, "highest_filled_state_shares": {"Si": 0.03, "O": 0.94, "Hf": 0.0, "Pm": 0.02, "B": 0.0}, "lowest_empty_state_shares": {"Si": 0.0, "O": 0.4, "Hf": 0.59, "Pm": 0.0, "B": 0.0}, "threshold_shift_V": 1.402, "largest_force_left_eV_per_angstrom": 0.087, "dopants": {"B": {"effective_coordination_number": 2.95, "oxygen_bond_angstrom": 1.374, "share_of_its_oxygens_on_Si": 0.35, "share_of_its_oxygens_on_Hf": 0.59}, "Pm": {"effective_coordination_number": 4.44, "oxygen_bond_angstrom": 2.35, "share_of_its_oxygens_on_Si": 0.45, "share_of_its_oxygens_on_Hf": 0.55}}, "Si_O_Si_bridges": 43, "oxygens_on_one_Si": 10, "O_O_bonds": 0}, "structure_from_the_learned_potentials": {"cell_angstrom": [10.5, 10.5, 29.0], "elements": "Si O O Si Si Si Si O O Si Si O Si O O O O O O Si O O Si O O O O Si O Si O Si O O O O O O Si O O O Si O Si O Si Si O Si O Si Si O O Si O O O O O O O Si O Si O O O O O O O O O Hf Hf Hf O O O Hf O Hf O Hf O Hf Hf Hf O O O Hf O O Hf Hf O O Hf Hf O O O Hf O O Hf O O Hf O O O O O Hf Hf O O Hf O O Hf O O Hf Hf O O O O O O O O O O O Hf O O O O O O O Pm O B Pm B O B O O B O O B B O O", "tags": "00011000001101010111011001100101111101110100111110001101111001001010101012121222221222212211211211212121112211121121212211221222211121121121112211111111111111111111", "positions_angstrom": [[0.76, 0.581, 6.03], [4.452, 4.374, 8.196], [8.65, 3.185, 6.919], [2.878, 2.659, 13.711], [10.075, 4.938, 10.518], [4.683, 7.5, 6.73], [5.706, 1.906, 6.123], [0.191, 9.733, 6.737], [2.17, 0.05, 5.378], [8.631, 1.666, 6.33], [6.29, 6.928, 10.675], [4.823, 6.539, 10.178], [9.533, 9.768, 7.879], [8.756, 3.209, 15.637], [4.379, 6.017, 6.117], [1.133, 6.996, 12.618], [1.183, 1.844, 6.955], [1.718, 0.378, 11.036], [8.985, 4.567, 11.652], [8.443, 0.853, 12.583], [5.341, 3.475, 5.858], [5.814, 10.234, 9.453], [8.126, 5.589, 12.563], [3.704, 10.429, 7.633], [3.813, 7.754, 8.085], [4.429, 10.135, 11.626], [10.182, 6.57, 10.455], [9.352, 4.511, 7.523], [2.787, 3.875, 6.219], [2.54, 7.884, 12.512], [4.206, 8.718, 5.739], [7.698, 3.303, 14.417], [10.317, 10.047, 9.272], [7.764, 4.851, 13.946], [8.017, 2.315, 13.196], [7.081, 0.33, 11.816], [7.197, 1.58, 5.58], [6.383, 8.415, 11.267], [3.169, 4.405, 9.267], [6.728, 5.908, 11.828], [8.646, 0.603, 7.573], [3.324, 4.098, 10.866], [1.56, 3.396, 7.167], [2.054, 3.38, 8.712], [3.454, 7.154, 9.582], [3.582, 7.02, 13.411], [10.274, 7.415, 11.846], [3.303, 0.775, 11.275], [2.815, 7.985, 10.835], [7.62, 7.162, 7.878], [9.89, 1.242, 5.337], [4.726, 0.668, 8.663], [5.949, 9.949, 11.069], [3.53, 1.833, 12.467], [8.622, 8.436, 7.875], [0.166, 10.388, 10.81], [7.266, 6.793, 9.396], [3.83, 1.365, 9.826], [6.207, 3.03, 15.024], [9.582, 4.357, 9.119], [0.354, 4.46, 6.888], [10.341, 9.005, 11.611], [4.675, 0.869, 5.403], [4.265, 4.461, 6.572], [9.639, 0.992, 11.434], [3.661, 10.243, 6.008], [2.516, 5.898, 9.189], [8.454, 5.859, 7.294], [2.227, 9.269, 13.264], [5.608, 1.663, 7.74], [3.9, 3.528, 14.705], [6.298, 7.531, 6.991], [10.046, 4.899, 19.907], [6.504, 1.526, 23.661], [7.127, 10.404, 17.951], [5.066, 1.525, 22.135], [6.084, 1.576, 18.478], [10.322, 5.02, 22.131], [6.178, 10.274, 21.848], [8.949, 5.019, 23.599], [3.652, 6.78, 21.656], [10.316, 1.524, 22.132], [9.859, 3.344, 17.787], [5.064, 8.526, 22.141], [3.65, 10.278, 21.653], [7.651, 10.273, 23.233], [8.91, 3.265, 21.648], [3.539, 6.785, 19.522], [7.654, 6.772, 23.233], [7.655, 3.27, 23.231], [10.179, 10.209, 18.157], [9.116, 6.911, 15.805], [3.693, 8.53, 23.613], [0.892, 5.104, 18.212], [5.037, 6.758, 18.113], [8.904, 6.775, 21.648], [3.4, 10.26, 19.655], [8.615, 10.159, 19.482], [1.252, 8.525, 23.66], [7.436, 5.006, 19.796], [2.401, 6.775, 23.238], [8.6, 3.301, 19.546], [6.187, 3.273, 21.84], [10.059, 1.665, 19.885], [7.012, 7.928, 16.37], [3.322, 3.3, 19.535], [0.938, 3.272, 21.84], [6.51, 5.021, 23.661], [0.736, 1.584, 18.246], [7.503, 8.341, 19.284], [2.267, 1.424, 19.633], [2.403, 3.272, 23.234], [5.172, 4.913, 16.13], [2.282, 5.08, 19.752], [0.93, 6.774, 21.847], [9.97, 8.535, 20.023], [0.928, 10.276, 21.847], [8.634, 6.658, 19.535], [2.399, 10.276, 23.237], [8.945, 8.524, 23.603], [4.803, 8.647, 19.875], [5.95, 8.644, 17.873], [3.694, 1.525, 23.609], [3.66, 3.271, 21.652], [5.991, 4.89, 18.163], [6.179, 6.775, 21.849], [1.258, 5.022, 23.66], [10.315, 8.525, 22.133], [5.07, 5.022, 22.136], [7.729, 6.063, 17.582], [4.771, 4.994, 19.935], [10.167, 6.809, 18.253], [8.901, 10.275, 21.646], [1.895, 3.301, 17.995], [2.242, 8.591, 19.71], [6.505, 8.524, 23.663], [2.247, 6.765, 17.935], [4.802, 1.431, 20.046], [1.252, 1.528, 23.662], [7.547, 1.488, 19.877], [0.808, 8.475, 18.264], [8.989, 6.963, 12.749], [3.698, 5.023, 23.605], [8.944, 1.519, 23.606], [1.967, 1.682, 14.56], [9.068, 10.497, 13.777], [4.04, 8.706, 16.495], [10.427, 1.637, 16.34], [3.222, 6.483, 15.504], [2.129, 3.907, 12.954], [9.653, 2.728, 16.488], [0.669, 10.282, 14.594], [10.479, 6.857, 16.037], [2.256, 10.12, 17.482], [3.546, 9.789, 17.089], [4.547, 0.002, 17.844], [0.977, 4.324, 10.963], [7.959, 6.958, 16.523], [0.725, 5.683, 16.135], [4.715, 3.161, 18.115], [2.149, 4.128, 11.612], [5.106, 3.819, 15.288], [7.21, 3.175, 18.009], [0.668, 8.089, 16.142]]}, "structure_after_r2SCAN": {"cell_angstrom": [10.5, 10.5, 29.0], "elements": "Si O O Si Si Si Si O O Si Si O Si O O O O O O Si O O Si O O O O Si O Si O Si O O O O O O Si O O O Si O Si O Si Si O Si O Si Si O O Si O O O O O O O Si O Si O O O O O O O O O Hf Hf Hf O O O Hf O Hf O Hf O Hf Hf Hf O O O Hf O O Hf Hf O O Hf Hf O O O Hf O O Hf O O Hf O O O O O Hf Hf O O Hf O O Hf O O Hf Hf O O O O O O O O O O O Hf O O O O O O O Pm O B Pm B O B O O B O O B B O O", "tags": "00011000001101010111011001100101111101110100111110001101111001001010101012121222221222212211211211212121112211121121212211221222211121121121112211111111111111111111", "positions_angstrom": [[0.76, 0.581, 6.03], [4.452, 4.374, 8.196], [8.65, 3.185, 6.919], [2.842, 2.545, 13.663], [10.096, 4.956, 10.495], [4.683, 7.5, 6.73], [5.706, 1.906, 6.123], [0.191, 9.733, 6.737], [2.17, 0.05, 5.378], [8.631, 1.666, 6.33], [6.252, 6.89, 10.646], [4.775, 6.522, 10.175], [9.533, 9.768, 7.879], [8.877, 3.067, 15.329], [4.379, 6.017, 6.117], [1.096, 7.006, 12.621], [1.183, 1.844, 6.955], [1.744, 0.352, 11.0], [8.999, 4.601, 11.626], [8.467, 0.835, 12.43], [5.341, 3.475, 5.858], [5.794, 10.174, 9.403], [8.093, 5.595, 12.504], [3.704, 10.429, 7.633], [3.813, 7.754, 8.085], [4.453, 10.092, 11.593], [10.208, 6.59, 10.421], [9.352, 4.511, 7.523], [2.787, 3.875, 6.219], [2.534, 7.851, 12.421], [4.206, 8.718, 5.739], [7.731, 3.227, 14.2], [10.351, 9.976, 9.253], [7.724, 4.813, 13.874], [8.008, 2.323, 12.926], [7.122, 0.267, 11.694], [7.197, 1.58, 5.58], [6.367, 8.365, 11.255], [3.172, 4.401, 9.258], [6.678, 5.856, 11.794], [8.646, 0.603, 7.573], [3.323, 4.085, 10.862], [1.56, 3.396, 7.167], [2.054, 3.38, 8.712], [3.423, 7.142, 9.545], [3.603, 6.916, 13.183], [10.255, 7.422, 11.815], [3.328, 0.723, 11.244], [2.742, 7.996, 10.756], [7.62, 7.162, 7.878], [9.89, 1.242, 5.337], [4.726, 0.668, 8.663], [5.958, 9.893, 11.007], [3.548, 1.776, 12.436], [8.622, 8.436, 7.875], [0.201, 10.371, 10.762], [7.247, 6.769, 9.387], [3.852, 1.367, 9.83], [6.259, 2.838, 14.825], [9.582, 4.357, 9.119], [0.354, 4.46, 6.888], [10.363, 9.025, 11.634], [4.675, 0.869, 5.403], [4.265, 4.461, 6.572], [9.676, 0.999, 11.315], [3.661, 10.243, 6.008], [2.493, 5.88, 9.168], [8.454, 5.859, 7.294], [2.305, 9.24, 13.178], [5.608, 1.663, 7.74], [3.91, 3.388, 14.642], [6.298, 7.531, 6.991], [10.283, 4.6, 19.516], [6.714, 1.207, 23.241], [7.4, 10.095, 17.532], [5.276, 1.206, 21.716], [6.336, 1.257, 18.045], [10.532, 4.702, 21.711], [6.388, 9.955, 21.429], [9.159, 4.7, 23.18], [3.862, 6.462, 21.236], [10.526, 1.206, 21.712], [10.085, 3.124, 17.41], [5.274, 8.207, 21.721], [3.86, 9.959, 21.233], [7.861, 9.954, 22.813], [9.12, 2.946, 21.228], [3.792, 6.49, 19.116], [7.864, 6.454, 22.814], [7.865, 2.951, 22.811], [10.466, 9.896, 17.78], [9.391, 6.552, 15.41], [3.903, 8.211, 23.193], [1.136, 4.8, 17.815], [5.38, 6.485, 17.842], [9.114, 6.456, 21.229], [3.649, 9.937, 19.211], [8.855, 9.841, 19.053], [1.462, 8.206, 23.24], [7.669, 4.712, 19.425], [2.611, 6.456, 22.818], [8.818, 3.012, 19.151], [6.397, 2.954, 21.42], [10.292, 1.379, 19.474], [7.299, 7.593, 15.953], [3.555, 2.97, 19.1], [1.148, 2.954, 21.42], [6.72, 4.702, 23.241], [0.934, 1.311, 17.834], [7.755, 8.038, 18.862], [2.492, 1.091, 19.186], [2.613, 2.954, 22.815], [5.312, 4.782, 15.857], [2.524, 4.765, 19.331], [1.14, 6.456, 21.427], [10.198, 8.21, 19.614], [1.138, 9.957, 21.427], [8.878, 6.357, 19.114], [2.609, 9.957, 22.817], [9.155, 8.206, 23.184], [5.043, 8.367, 19.492], [6.223, 8.336, 17.41], [3.904, 1.206, 23.19], [3.87, 2.952, 21.232], [6.23, 4.6, 17.802], [6.389, 6.457, 21.43], [1.468, 4.703, 23.241], [10.525, 8.207, 21.713], [5.28, 4.703, 21.717], [7.999, 5.728, 17.188], [4.993, 4.652, 19.538], [10.432, 6.496, 17.851], [9.111, 9.957, 21.227], [2.123, 2.99, 17.578], [2.486, 8.269, 19.322], [6.715, 8.205, 23.244], [2.528, 6.458, 17.522], [5.034, 1.112, 19.612], [1.462, 1.209, 23.242], [7.78, 1.17, 19.46], [1.073, 8.161, 17.852], [8.928, 6.991, 12.665], [3.908, 4.705, 23.186], [9.154, 1.201, 23.186], [1.933, 1.547, 14.49], [9.082, 10.522, 13.655], [4.32, 8.296, 16.106], [10.356, 1.302, 16.053], [3.356, 6.142, 15.165], [2.124, 3.834, 12.948], [9.734, 2.49, 16.154], [0.657, 10.137, 14.36], [10.748, 6.562, 15.62], [2.534, 9.727, 17.057], [3.818, 9.401, 16.656], [4.811, -0.337, 17.383], [0.978, 4.331, 10.976], [8.232, 6.609, 16.116], [1.027, 5.407, 15.725], [4.955, 2.851, 17.691], [2.152, 4.097, 11.6], [5.176, 3.639, 15.099], [7.446, 2.875, 17.63], [0.886, 7.812, 15.751]]}, "notes_on_the_results": {"known_limit": "Where our DFT code holds a lanthanide's 4f shell in the core, it uses pslibrary's PAW files with an added f projector. That projector was set by agreement with VASP, so a repeat in VASP isn't wholly independent. "}, "run_times": ["melt and quench of 2 cells with the learned potential PET-MAD, 64 runs (164 atoms): 3,337 to 7,454 s each on 4 vCPUs (AMD EPYC).", "r²SCAN relaxation in our DFT code, 128 runs (164 atoms): 127 to 736 s each on 16 vCPUs (AMD EPYC, Intel Xeon).", "HSE06 single point in our DFT code, 4 runs (164 atoms): 388 to 731 s each on 16 vCPUs (AMD EPYC, Intel Xeon)."]}